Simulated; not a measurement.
{"formula": "Mn6Co5Ru", "space_group": "Immm", "property": "relaxed structure and formation energy", "method": {"name": "r²SCAN", "program": "dft", "known_error": "On magnetic metals in our tests, it missed measured formation enthalpies by 0.08 eV per atom and volumes by 2% on average. Its competing phases and elements may have used any of our builds. Put on one zero, their energies agreed within 0.13 meV per atom in nine of ten, but about one magnetic run in fifty ended in another state."}, "notes": ["A learned potential took the relaxation's first steps, and DFT finished it. No distortion of lower symmetry was looked for, except any that an order of spins or orbitals brings, so the crystal may be unstable against one.", "The hull is built from a list of measured and predicted phases of these elements, in the same method. Most of those were relaxed by a learned potential and then loosely by DFT, which in a few left the potential's cell as it was.", "In our tests the cohesive energies of 22 transition metals missed by 0.4 eV per atom on average, and a compound carries its elements' errors in proportion.", "The states at the Fermi level are averaged over about 0.1 eV.", "A label such as Mn1 counts that element's sites, in the structure's order.", "The formation energy is relative to antiferromagnetic δ-Mn (lower in r²SCAN than its usual form), ferromagnetic fcc Co (lower in r²SCAN than its usual form) and hcp Ru.", "Our list of phases has no other structure of this formula, so none was compared.", "r²SCAN puts the magnetic metals Cr, Fe and Co too low in energy beside many of their compounds, so one that has been made can seem unstable, most of all where that element is among its competing phases. In our tests, the formation energies of CoSb, Co₂P, Zr₂Co, HfCo₂, FeGe, FeSi and Cr₃Si lay about 0.1 to 0.2 eV per atom above measured ones, but those of Pt's alloys with Cr or Fe (CrPt₃, FePt, FePt₃ and Fe₃Pt) lay about as far below.", "r²SCAN can give a metal moments that are too large, or that the real one lacks, and can choose the wrong order.", "r²SCAN's large moments on Mn made several metals' volumes over 5% too large in our tests."], "structure": {"cell": {"a": 4.058, "b": 5.752, "c": 12.173}, "sites": [["Mn", "4g", 0, 0.2405, 0], ["Mn", "8l", 0, 0.2543, 0.3302], ["Co", "2b", 0, 0.5, 0.5], ["Co", "4i", 0, 0, 0.1674], ["Co", "4j", 0.5, 0, 0.335], ["Ru", "2c", 0.5, 0.5, 0]], "relaxed_in": "r²SCAN", "before_relaxation": {"source": "a calculated one from the Alexandria database", "space_group": "Immm", "cell": {"a": 4.075, "b": 5.767, "c": 12.223}, "sites": [["Mn", "4g", 0, 0.2416, 0], ["Mn", "8l", 0, 0.2538, 0.3306], ["Co", "2b", 0, 0.5, 0.5], ["Co", "4i", 0, 0, 0.1674], ["Co", "4j", 0.5, 0, 0.3346], ["Ru", "2c", 0.5, 0.5, 0]]}}, "values": {"formation_energy_eV_per_atom": -0.098, "energy_above_hull_meV_per_atom": 85, "cohesive_energy_eV_per_atom": 4.21, "band_gap_eV": 0.0, "states_at_fermi_level_per_eV_per_atom": 0.84, "unenhanced_sommerfeld_coefficient_mJ_per_K2_per_mol_of_atoms": 1.98, "density_g_per_cm3": 8.48, "volume_Å3_per_atom": 11.84, "magnetic_order": "ferrimagnetic", "kind_of_order_is_decided_in_this_method": true, "net_moment_μB_per_formula_unit": 23.38, "dimensions_of_bonding": 3, "is_polar": false, "nearest_neighbours_Å": {"Mn–Co": 2.46, "Mn–Ru": 2.52}, "neighbours": {"Mn1": "6 Co (4 at 2.46 and 2 at 2.50 Å), 2 Ru at 2.52 Å and 6 Mn (1 at 2.77, 4 at 2.90 and 1 at 2.99 Å)", "Mn2": "7 Co (2 at 2.46, 2 at 2.47 and 3 at 2.50 Å), 1 Ru at 2.53 Å and 6 Mn at 2.82 to 2.93 Å", "Co1": "8 Mn (4 at 2.46 and 4 at 2.50 Å), 4 Co at 2.88 Å and 2 Ru at 2.88 Å", "Co2": "8 Mn (4 at 2.46 and 4 at 2.47 Å) and 6 Co at 2.88 Å", "Co3": "8 Mn (2 at 2.46 and 6 at 2.50 Å), 2 Ru at 2.85 Å and 4 Co at 2.88 Å", "Ru": "8 Mn (4 at 2.52 and 4 at 2.53 Å) and 6 Co (4 at 2.85 and 2 at 2.88 Å)"}, "lowest_mixture_of_other_formulas": [{"formula": "Mn2Co", "space_group": "I4/mmm", "share_of_atoms": 0.583, "formation_energy_eV_per_atom": -0.227, "structure_is_from": "our own calculations"}, {"formula": "MnCo2", "space_group": "Cmmm", "share_of_atoms": 0.333, "formation_energy_eV_per_atom": -0.151, "structure_is_from": "our own calculations"}, {"formula": "Ru", "share_of_atoms": 0.083}], "energy_above_that_mixture_meV_per_atom": 85}, "run_times": {"relaxation_and_ground_state": ["The learned potential PET-OMat, first guess at the structure, which DFT may not use (12 atoms): 8 s on 4 vCPUs (AMD EPYC).", "r²SCAN single point, 2 runs (12 atoms, spin-polarised): 48 s (64 k-points) and 79 s (240 k-points, light settings) on 4 vCPUs.", "r²SCAN single point (12 atoms, 240 k-points, spin-polarised, light settings): 2.5 min on 16 vCPUs (AMD EPYC).", "r²SCAN relaxation, 7 runs (spin-polarised): from 20 s (12 atoms, 243 k-points, 6 steps) to 3.9 min (48 atoms, 105 k-points, 8 steps) on 16 vCPUs (AMD EPYC), summing to 8.1 min.", "r²SCAN single point, 15 runs (spin-polarised): from 23 s (12 atoms, 240 k-points, light settings) to 46 s (24 atoms, 32 k-points) on 4 vCPUs, summing to 7.6 min.", "r²SCAN single point, 25 runs (spin-polarised): from 11 s (24 atoms, 120 k-points, light settings) to 84 s (48 atoms, 144 k-points) on 16 vCPUs, summing to 10 min.", "r²SCAN single point, with its SCF unconverged (12 atoms, 240 k-points, spin-polarised, light settings): 2.7 min on 4 vCPUs (AMD EPYC).", "r²SCAN single point with band energies (12 atoms, 576 k-points, bands at 249 k-points, spin-polarised): 38 s on 16 vCPUs (AMD EPYC).", "Together these used 6.5 vCPU-hours."]}}